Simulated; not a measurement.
{"formula": "CrTiWO6", "space_group": "P4_2nm", "property": "orbital make-up of the electronic states", "method": {"name": "r²SCAN+U (U = 1 eV on Cr, 1.4 eV on Ti and 3 eV on W), with Löwdin's projections of the states", "program": "our DFT code", "known_error": "In our tests on eleven compounds of Cr to Ni, VASP's U, which acts on other orbitals than our DFT code's, gave the d states 1 to 9 points more of the valence edge, in one made the lowest empty state another band's, and moved the d states' centre up by up to 0.4 eV and the anion's p down by up to 0.6 in the five where those were compared, while another choice of orbitals often changes a share by 10 to 60% of itself."}, "notes": ["Our DFT code projects the states on free atoms' orbitals, made orthogonal by Löwdin's method, and our own script averages over energy, so counts and shares are approximate.", "A shell's centre is the mean energy of the middle 80% of its filled states, over all its element's atoms, and its marks are the means around their 10% and 90% points. Its count includes its share of the bonds, so a formally empty shell has one too.", "What a shell has below the lowest energy that is counted, as in the 2s bands of N, O and F, is left out, so its count can be short.", "Energies are from the valence-band top, and states are counted down to −12 eV. A shell may have gaps between its marks, so its centre is a mean and needn't be a level. Weight in a distant band can pull a mark far out, and the centre too.", "The U lowers the filled states of the shell that it acts on and raises the empty ones, so these figures depend on its size.", "The shares of the highest filled and the lowest empty state are means over any states that are degenerate with them. Those within 0.3 eV can differ, since a flatter band nearby can outweigh that state.", "The rest of the states lies in shells that aren't named, such as most elements' outer s, or in no orbital, as between the atoms. Most metals' empty p shells aren't projected on, so their neighbours' counts and shares take in part of that weight.", "These states are calculated without spin–orbit coupling, which would split W 5d.", "The remaining notes are on the crystal's structure and ground state.", "The gap in r²SCAN+U may be too narrow, but a U on Mo or W can also open a gap in a crystal that is really a metal.", "The magnetic orders were compared without spin–orbit coupling, which is strong on W, and can change which is lowest.", "r²SCAN+U can choose the wrong magnetic order, or give one to a crystal that really has none."], "caution": "The crystal's structure or ground state is in some doubt; see the notes after the results.", "structure": {"cell": {"a": 4.573, "c": 9.117}, "sites": [["Cr", "2a", 0, 0, 0], ["Ti", "2a", 0, 0, 0.3384], ["W", "2a", 0, 0, 0.6665], ["O", "4c", 0.196, 0.196, 0.4956], ["O", "4c", 0.1961, 0.1961, 0.833], ["O", "4c", 0.2016, 0.2016, 0.167]], "relaxed_in": "r²SCAN+U (U = 1 eV on Cr, 1.4 eV on Ti and 3 eV on W)", "starting_structure": "a calculated one from the Alexandria database"}, "values": {"filled_shells": {"Cr 3d": {"electrons_per_atom": 4.0, "centre_eV": -2.81, "lower_mark_eV": -6.1, "upper_mark_eV": -0.9}, "Ti 3d": {"electrons_per_atom": 1.8, "centre_eV": -4.84, "lower_mark_eV": -6.7, "upper_mark_eV": -2.3}, "W 5d": {"electrons_per_atom": 3.2, "centre_eV": -4.81, "lower_mark_eV": -7.1, "upper_mark_eV": -0.3}, "O 2p": {"electrons_per_atom": 4.9, "centre_eV": -4.21, "lower_mark_eV": -6.5, "upper_mark_eV": -2.1}}, "shares_within_0.3_eV_of_the_valence_band_top_percent": {"W 5d": 55, "O 2p": 34, "Cr 3d": 4, "Ti 3d": 3, "the rest": 4}, "shares_within_0.3_eV_of_the_conduction_band_bottom_percent": {"Ti 3d": 46, "W 5d": 35, "Cr 3d": 10, "O 2p": 8, "the rest": 2}, "shares_of_the_highest_filled_state_percent": {"W 5d": 53, "O 2p": 35, "Ti 3d": 4, "Cr 3d": 3, "the rest": 4}, "shares_of_the_lowest_empty_state_percent": {"Ti 3d": 47, "W 5d": 37, "Cr 3d": 11, "O 2p": 4, "the rest": 1}, "other_spins_edge_below_the_valence_band_top_eV": 1.28, "other_spins_edge_above_the_conduction_band_bottom_eV": 0.48, "top_and_bottom_have_opposite_spins": false}, "ground_state": {"method": "r²SCAN+U", "program": "our DFT code", "energy_above_hull_meV_per_atom": 6, "magnetic_order": "ferromagnetic"}, "notes_on_the_results": {"notes": ["The remaining notes are on the crystal's structure and ground state.", "The electrons with a U may settle in several states, and this is the lowest that a search found in this cell."]}, "run_times": {"this_property": ["Our DFT code, r²SCAN+U single point with density of states (18 atoms, 108 k-points, 864-point k-mesh for the density of states, spin-polarised): 75 s on 16 vCPUs (AMD EPYC)."]}}